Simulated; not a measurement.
{"material": "amorphous Si₅Se₉₅", "nominal_atomic_percent": {"Se": 95.0, "Si": 5.0}, "how_its_cells_were_made": "A learned potential (a NEP) cooled 6 melts of about 100 atoms (starting temperature 1200 K) at 0.7 K/ps, under 0.3 GPa, and another, PET-MAD, annealed them. VASP, in r²SCAN+rVV10 without spin, then relaxed each glass's atoms and volume at 0 K. The melts were cooled under a load, which was chosen to bring six trial glasses near their measured densities. So fast a quench leaves more disorder than a real glass has, and the composition may really crystallise or unmix.", "cell": "Number 1 of 6. One cell's values scatter about the glass's.", "atoms_in_the_cell": {"Se": 95, "Si": 5}, "structure": {"method": "A learned potential's quench, last relaxed in r²SCAN+rVV10 by our DFT code.", "cubic_cell_side_angstrom": 14.669, "positions_angstrom": {"Se": [[2.12, 6.77, 0.64], [12.75, 0.24, 1.78], [1.81, 1.99, 6.31], [7.71, 3.6, 10.28], [2.56, 0.46, 11.55], [2.95, 0.06, 7.05], [1.13, 8.8, 10.0], [14.57, 1.68, 1.52], [1.3, 5.44, 9.49], [13.74, 0.47, 5.17], [6.85, 8.57, 0.97], [3.05, 10.16, 10.24], [9.86, 3.35, 4.85], [10.72, 4.56, 13.03], [6.16, 0.59, 11.87], [9.69, 0.59, 7.41], [5.2, 6.77, 3.17], [7.58, 5.21, 0.84], [7.17, 0.02, 2.61], [4.57, 0.3, 10.23], [12.28, 10.83, 2.87], [1.33, 13.26, 10.98], [8.64, 1.86, 1.98], [4.26, 5.88, 7.01], [4.77, 7.71, 13.09], [9.35, 1.93, 10.78], [0.82, 11.92, 1.25], [7.34, 0.58, 7.86], [12.67, 8.68, 8.26], [13.34, 11.56, 4.83], [12.04, 13.5, 5.19], [1.33, 9.16, 6.29], [8.87, 6.06, 7.74], [2.94, 3.54, 12.8], [4.66, 1.69, 0.92], [2.13, 10.88, 3.05], [1.62, 0.42, 2.56], [2.86, 6.75, 2.87], [9.08, 6.52, 4.06], [6.52, 13.91, 6.15], [3.1, 14.61, 0.81], [1.37, 3.06, 10.03], [14.13, 11.87, 8.29], [14.3, 8.32, 4.83], [11.69, 3.85, 1.49], [6.55, 11.52, 3.11], [9.5, 12.26, 13.52], [5.28, 10.16, 1.63], [7.68, 9.86, 9.25], [9.64, 0.98, 5.14], [3.97, 6.68, 11.11], [13.45, 7.12, 12.42], [3.37, 12.43, 4.18], [10.26, 8.06, 11.31], [12.73, 13.53, 14.54], [7.52, 13.01, 14.53], [11.95, 3.38, 3.78], [4.63, 4.47, 11.4], [5.9, 13.06, 12.88], [13.85, 3.59, 7.47], [12.68, 5.41, 6.48], [6.96, 3.67, 13.91], [10.34, 11.52, 7.16], [11.26, 9.25, 0.09], [11.1, 11.53, 10.48], [10.22, 10.0, 3.59], [5.1, 10.58, 6.53], [2.44, 11.48, 12.07], [6.29, 4.72, 2.8], [0.13, 9.83, 0.5], [12.44, 6.04, 1.34], [5.79, 9.03, 8.1], [9.32, 9.44, 7.59], [2.02, 12.81, 6.16], [1.96, 5.64, 7.26], [7.85, 3.88, 7.99], [2.15, 8.87, 14.25], [10.89, 14.18, 13.22], [7.62, 6.8, 5.94], [10.84, 7.93, 4.63], [3.47, 3.66, 0.41], [3.24, 3.06, 4.77], [7.94, 9.28, 13.67], [14.62, 3.05, 11.88], [5.97, 9.6, 12.38], [11.64, 4.97, 9.72], [12.99, 1.46, 7.23], [12.82, 10.89, 11.97], [10.4, 7.16, 0.66], [14.23, 6.01, 4.76], [6.99, 10.26, 4.98], [8.58, 1.92, 14.35], [12.75, 1.69, 11.33], [4.98, 3.74, 6.16], [5.79, 0.65, 4.39]], "Si": [[11.97, 8.85, 12.59], [0.06, 9.65, 8.15], [11.51, 6.18, 11.65], [11.13, 3.29, 11.19], [12.07, 10.88, 8.53]]}}, "density": {"method": "The volume that VASP's r²SCAN+rVV10 gave after the learned potential's quench.", "known_error": "It was about 4% under the measured density in 32 chalcogenide glasses and films.", "g_per_cm3": 4.02}, "thermal_conductivity": {"method": "Calculated by the harmonic theory of Allen and Feldman, in r²SCAN+rVV10 without spin, by our plane-wave PAW DFT code. That relaxed the cell's atoms again at its volume, to 0.003 eV/Å, and found its force constants by perturbation theory, at 300 eV and Γ. They were interpolated to 4×4×4 wavevectors, with the long-ranged forces of the Born charges. A mode's diffusivity sums its couplings to the others by the heat flux, and we gave that sum's delta function a Gaussian's standard deviation of 0.35 meV, which is four spacings of the lower half of the modes. The modes have Bose–Einstein statistics, and the structure is frozen at every temperature. Anharmonicity, the long free paths of sound waves, any electrons' heat and a film's interfaces are left out.", "known_error": "It usually reads low, and it failed its check on changes. For about 35 chalcogenide glasses and films at room temperature, it gave a median of about 0.75 of the measured value, and 0.6 to 1.15 for eight in ten. Most bulk selenides read about 0.7, as did Ge₂Sb₂Te₅, the best-measured film, while one laboratory's films and two Te-rich glasses mostly read high. It followed the changes among bulk Ge–Ga–Se glasses, but among like tellurides it did worse than assuming none. Other temperatures are unchecked, and many such glasses soften or crystallise below 600 K.", "at_300_k_w_per_m_k": 0.127, "along_x_y_and_z_at_300_k_w_per_m_k": [0.124, 0.138, 0.117], "by_temperature_w_per_m_k": {"100 K": 0.117, "150 K": 0.123, "200 K": 0.125, "250 K": 0.126, "300 K": 0.127, "400 K": 0.127, "500 K": 0.128, "600 K": 0.128}}, "dielectric_response": {"method": "Perturbation theory in r²SCAN+rVV10 by our DFT code, on one shifted k-point, with the ions' part from the harmonic modes at Γ. One soft mode can dominate that part in a cell.", "known_error": "These weren't checked against measurements, and defect levels in a quenched cell's gap can inflate them. In 99 chalcogenide cells the electronic constant was a median 6% above that of a method in VASP, and the static one 9%.", "electronic_dielectric_constant": 6.86, "static_dielectric_constant": 8.27, "mean_born_charges_e": {"Se": -0.12, "Si": 2.22}}, "run_times": ["r²SCAN+rVV10 relaxation, perturbation theory with a field and Allen–Feldman sums in our DFT code (100 atoms): 1,122 s on 16 vCPUs (AMD EPYC)."]}